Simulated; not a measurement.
{"formula": "SnV2(P2O7)2", "space_group": "P1", "property": "magnetic ordering temperature, exchange couplings and magnons", "method": {"name": "r²SCAN+U (U = 1 eV on V) fit to collinear orders' energies, with a classical Monte Carlo", "program": "The DFT code and UppASD 6.0.2", "known_error": "On oxides and fluorides with a U it was mostly too low, and came within a quarter of the measured ordering temperature for 7 of 9 in our first test but only 1 of 11 in a second, where it gave 0.1 to 2 times the measured one, and it was far too high for a ferromagnetic iodide."}, "notes": ["These values belong to the calculated collinear order, which may well not be the real one, and another order would have others.", "The couplings are from the energies of collinear orders, with the relaxed crystal held. 27 runs were made, in cells of up to 42 atoms. The k-meshes have 20 to 40 points.", "The model leaves out anisotropy, which can hold a collinear order against a small gain.", "The Curie–Weiss temperature is much rougher than an ordering temperature, and can have the wrong sign where couplings compete.", "A coupling's neighbours are the number of such pairs that an atom of its first site has, on average.", "With the same couplings, quantum spins S would have mean-field and Curie–Weiss temperatures (S + 1)/S times as large as these classical ones.", "With a U the couplings and magnons may still be too strong. Classical spins order too low, which can hide that in the temperature.", "An element's sites are numbered as they come in the structure.", "The values leave out spin–orbit coupling.", "The remaining notes are on the crystal's structure and ground state.", "In our tests on oxides, the gap in r²SCAN with a U missed measured ones by 0.5 eV on average, and was about as often too wide as too narrow.", "r²SCAN+U can choose the wrong magnetic order, or give one to a crystal that really has none."], "caution": "Some of these results are doubtful; see the notes after them.", "structure": {"cell": {"a": 4.834, "b": 7.132, "c": 7.91, "alpha": 89.75, "beta": 86.56, "gamma": 74.26}, "sites": [["Sn", "1a", 0.0287, -0.0023, -0.0065], ["V", "1a", 0.1005, 0.9628, 0.5087], ["V", "1a", 0.595, 0.4747, 0.0115], ["P", "1a", 0.0837, 0.5801, 0.7632], ["P", "1a", 0.1197, 0.3499, 0.2617], ["P", "1a", 0.4781, 0.1932, 0.7146], ["P", "1a", 0.7207, 0.7398, 0.3056], ["O", "1a", 0.0185, 0.7581, 0.6554], ["O", "1a", 0.1777, 0.1747, 0.3723], ["O", "1a", 0.2318, 0.6178, 0.9211], ["O", "1a", 0.2618, 0.0702, 0.7256], ["O", "1a", 0.3114, 0.4086, 0.6598], ["O", "1a", 0.389, 0.4107, 0.2142], ["O", "1a", 0.4803, 0.7962, 0.441], ["O", "1a", 0.5834, 0.2081, 0.8945], ["O", "1a", 0.6299, 0.7234, 0.1256], ["O", "1a", 0.7154, 0.1274, 0.5808], ["O", "1a", 0.819, 0.5119, 0.8071], ["O", "1a", 0.8959, 0.5236, 0.3615], ["O", "1a", 0.9256, 0.8697, 0.3032], ["O", "1a", 0.9679, 0.3103, 0.1021]], "relaxed_in": "r²SCAN+U (U = 1 eV on V)", "starting_structure": "a guess, made by putting other elements into another crystal's structure, and relaxing or resizing it with learned potentials"}, "values": {"curie_temperature_K": null, "mean_field_temperature_K": null, "curie_weiss_temperature_K": 6.5, "model_keeps_the_order": false, "magnon_bandwidth_meV": null, "mean_spins_with_what_they_induce_μB": {"V1": 2.0, "V2": 2.0}, "chief_couplings": [{"pair": "V1–V1", "distance_Å": 4.83, "neighbours": 2, "J_meV": 0.33}, {"pair": "V1–V1", "distance_Å": 7.13, "neighbours": 2, "J_meV": 0.01}, {"pair": "V1–V1", "distance_Å": 7.45, "neighbours": 2, "J_meV": 0.01}, {"pair": "V1–V1", "distance_Å": 7.91, "neighbours": 2, "J_meV": -0.01}, {"pair": "V2–V2", "distance_Å": 4.83, "neighbours": 2, "J_meV": 0.12}, {"pair": "V2–V2", "distance_Å": 7.45, "neighbours": 2, "J_meV": -0.04}, {"pair": "V1–V2", "distance_Å": 5.27, "neighbours": 1, "J_meV": -0.22}, {"pair": "V1–V2", "distance_Å": 5.41, "neighbours": 1, "J_meV": -0.04}, {"pair": "V1–V2", "distance_Å": 5.49, "neighbours": 1, "J_meV": 0.64}, {"pair": "V1–V2", "distance_Å": 5.56, "neighbours": 1, "J_meV": 0.44}, {"pair": "V1–V2", "distance_Å": 6.1, "neighbours": 1, "J_meV": 0.34}, {"pair": "V1–V2", "distance_Å": 6.16, "neighbours": 1, "J_meV": 0.01}, {"pair": "V1–V2", "distance_Å": 6.28, "neighbours": 1, "J_meV": -0.02}, {"pair": "V1–V2", "distance_Å": 6.39, "neighbours": 1, "J_meV": 0.09}]}, "ground_state": {"method": "r²SCAN+U", "program": "dft", "energy_above_hull_meV_per_atom": 0, "magnetic_order": "ferromagnetic", "kind_of_order_is_decided_in_this_method": false}, "notes_on_the_results": {"notes": ["They are fitted to E = −Σ J e·e over pairs of unit vectors, so a positive J favours parallel spins. There are 16 couplings, out to 7.9 Å, which take in those of longer bonds. Of the couplings, 2 are too small to tell from none, and taken as none. The fit misses the energies by 0.01 meV per spin, where those energies span 1.8 meV per spin. One of the orders lies 0.21 meV per spin below the calculated order.", "All of one atom's couplings add up to: V1 +1.94, V2 +1.43 meV.", "Cooled in UppASD, the model ends in another collinear order, 0.21 meV per spin below this order. That gain is 19.8% of the cooled state's energy. In that state the V1–V2 pairs at 5.27 Å that are parallel in this order have a mean cosine of −1.00, and the V1–V2 pairs at 6.39 Å that are parallel in this order have a mean cosine of −1.00.", "In a classical Monte Carlo (UppASD) the cooled state orders at 5.1 K, against 8.2 K in mean field. Since that state isn't the collinear order that was calculated, neither of its temperatures is given as a value.", "The remaining notes are on the crystal's structure and ground state.", "The magnetic order is undecided, since the lowest states are too close to rank with confidence.", "The gap depends on the order: in r²SCAN+U and on the same k-points, another state, with opposed spins and no net moment, has a gap that is 0.14 eV wider."]}, "run_times": {"this_property": ["r²SCAN+U single point, 27 runs (spin-polarised): from 15 s (21 atoms, 40 k-points) to 60 s (42 atoms, 3×3×3 k-mesh) on 16 vCPUs (AMD EPYC), summing to 15 min.", "UppASD, classical Heisenberg Monte Carlo temperature scan with the model's ground state (2 spins and 14 couplings per cell, supercells of some thousands of spins): 29 s on 16 vCPUs (Intel Xeon).", "Together these used 4.0 vCPU-hours."]}}